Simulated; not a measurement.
{"formula": "Rb3P6N11", "space_group": "P4_132", "property": "refractive index and optical absorption", "method": {"name": "r²SCAN by independent particles, moved to HSE06's gap, without excitons, local fields, phonons or spin–orbit coupling", "program": "dft", "known_error": "In our tests on 54 crystals with direct gaps over 1.2 eV, it missed the refractive index measured below the gap by 3% on average, while Abbe numbers were about a quarter too high, and absorption near the edge was often only half the measured."}, "notes": ["The remaining notes are on the crystal's structure and ground state.", "The gap in r²SCAN is typically 20 to 30% too narrow, by our tests."], "values": {"refractive_index_at_long_wavelengths": 1.83, "electronic_permittivity": 3.36, "refractive_index_at_589_nm": 1.86, "abbe_number": 48, "onset_of_direct_absorption_at_1_per_μm_eV": 5.89, "onset_above_band_gap_eV": 0.57, "onset_of_direct_absorption_at_10_per_μm_eV": 6.61, "direct_absorption_at_589_nm_per_μm": 0, "efficiency_of_an_ideal_solar_cell_0.5_μm_thick_by_direct_absorption_percent": 0.0}, "structure": {"cell": {"a": 10.525}, "sites": [["Rb", "4a", 0.375, 0.375, 0.375], ["Rb", "8c", 0.7619, 0.7619, 0.7619], ["P", "24e", 0.0405, 0.8206, 0.5475], ["N", "8c", 0.1994, 0.1994, 0.1994], ["N", "12d", 0.125, 0.1914, 0.4414], ["N", "24e", 0.0109, 0.3466, 0.2767]], "relaxed_in": "r²SCAN", "starting_structure": "a calculated one from the Materials Project"}, "ground_state": {"method": "r²SCAN", "program": "dft", "energy_above_hull_meV_per_atom": 0, "magnetic_order": "none"}, "notes_on_the_results": {"notes": ["Every transition is moved up by 0.82 eV, which makes the least direct gap 5.32 eV, as in HSE06. That is also its band gap.", "The transition across r²SCAN's least direct gap, at Γ, is forbidden or nearly so: its Kane energy 2|p|²/m is under 0.01 eV. The first transition at that point whose mean Kane energy is 1 eV or more lies 0.55 eV higher.", "Direct absorption that is under 1 per μm, but can still matter in a thick piece, begins at the least direct gap of 5.32 eV.", "Up to 12 eV, the mean ε₂, smoothed by 0.1 eV, has a peak of 4.5 at 9.9 eV.", "The onsets share the error of HSE06's gap. In our tests on crystals other than halides to which it gave 4 to 6 eV, HSE06 missed 14 measured band gaps by 0.4 eV on average, nearly always too narrow, and 28 edges of absorption by as much, either way."]}, "run_times": {"this_property": ["HSE06 single point with band energies (80 atoms, 4 k-points, bands at 2 k-points): 35 s on 32 vCPUs (AMD EPYC).", "r²SCAN single point with independent-particle optics (80 atoms, 3×3×3 k-mesh, 468 bands, k·p interpolation between the k-points): 74 s on 16 vCPUs (AMD EPYC).", "r²SCAN single point with independent-particle optics (80 atoms, 3×3×3 k-mesh, 1 k-point for the optics, 152 empty bands): 48 s on 16 vCPUs (AMD EPYC).", "Together these used 51 vCPU-minutes."]}}